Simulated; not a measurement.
{"formula": "VSiF6", "space_group": "R-3", "property": "relaxed structure and formation energy", "method": {"name": "r²SCAN+U (U = 1 eV on V)", "program": "dft", "known_error": "On oxides and halides with a U in our tests, it missed measured formation enthalpies by 0.03 eV per atom and volumes by 1% on average. Its competing phases and elements may have used any of our builds. Put on one zero, their energies agreed within 0.13 meV per atom in nine of ten, but about one magnetic run in fifty ended in another state."}, "notes": ["A learned potential took the relaxation's first steps, and DFT finished it. No distortion of lower symmetry was looked for, except any that an order of spins or orbitals brings, so the crystal may be unstable against one.", "The hull is built from a list of measured and predicted phases of these elements, in the same method. Most of those were relaxed by a learned potential and then loosely by DFT, which in a few left the potential's cell as it was.", "The energies of the metals with a U, and of O₂, F₂ and Cl₂, each have a shift that is fitted to measured formation enthalpies.", "In our tests on fluorides of Cr and Co, the method favoured the metal's higher valence by about 0.2 eV per metal atom, which bears on the energy above the hull.", "The formation energy is relative to V's fitted energy, diamond Si and F₂'s fitted energy.", "Our list of phases has no other structure of this formula, so none was compared.", "In our tests on five chlorides and bromides, the gap in r²SCAN with a U was up to 1.5 eV too narrow. We have tested no fluoride, whose gap may be several eV too narrow.", "r²SCAN+U can choose the wrong magnetic order, or give one to a crystal that really has none."], "caution": "Some of these results are doubtful; see the notes after them.", "structure": {"cell": {"a": 4.933, "c": 13.118}, "sites": [["V", "3a", 0, 0, 0], ["Si", "3b", 0, 0, 0.5], ["F", "18f", 0.027, 0.2925, 0.5744]], "relaxed_in": "r²SCAN+U (U = 1 eV on V)", "before_relaxation": {"source": "a calculated one from the Alexandria database", "space_group": "R-3", "cell": {"a": 5.086, "c": 13.316}, "sites": [["V", "3a", 0, 0, 0], ["Si", "3b", 0, 0, 0.5], ["F", "18f", 0.0402, 0.293, 0.5742]]}}, "values": {"formation_energy_eV_per_atom": -3.295, "energy_above_hull_meV_per_atom": 0, "band_gap_eV": 3.82, "gap_is_direct": false, "least_direct_gap_eV": 3.84, "density_g_per_cm3": 3.48, "volume_Å3_per_atom": 11.52, "magnetic_order": "ferromagnetic", "kind_of_order_is_decided_in_this_method": false, "net_moment_μB_per_formula_unit": 3.0, "dimensions_of_bonding": 3, "is_polar": false, "nearest_neighbours_Å": {"Si–F": 1.69, "V–F": 2.09}, "neighbours": {"V": "6 F at 2.09 Å [VF₆ octahedron]", "Si": "6 F at 1.69 Å [SiF₆ octahedron]", "F": "1 Si at 1.69 Å and 1 V at 2.09 Å (Si–F–V 143°)"}, "shortest_distances_of_other_pairs_Å": {"V–Si": 3.59}, "lowest_mixture_of_other_formulas": [{"formula": "SiF4", "space_group": "I-43m", "share_of_atoms": 0.625, "formation_energy_eV_per_atom": -3.397, "structure_is_from": "the Materials Project"}, {"formula": "VF2", "space_group": "P4_2/mnm", "share_of_atoms": 0.375, "formation_energy_eV_per_atom": -2.998, "structure_is_from": "the Materials Project"}], "energy_above_that_mixture_meV_per_atom": -47}, "notes_on_the_results": {"notes": ["The lowest orders that were compared lie within 1 meV per magnetic atom of each other, so in this method the crystal would order only below about 10 K, if at all, unless other pairs of spins couple more strongly.", "Through its 6 F, V shares corners with 6 Si. Through its 6 F, Si shares corners with 6 V.", "The relaxed crystal is itself among the listed phases, one from Alexandria.", "The magnetic order is undecided, since the lowest states are too close to rank with confidence.", "The gap depends on the order: in r²SCAN+U and on the same k-points, another state, with opposed spins and no net moment, has a gap that is 0.12 eV wider.", "Occupations of the d shells' natural orbitals, out of 1 for each spin, with U = 1 eV on V: V, majority 1.00 × 3, 0.10 × 2 and minority 0.08 × 2, 0.03 × 3.", "The band gap is indirect, from the zone-boundary point k = (0, 0, 1.5) to the zone-boundary point k = (0, 0.5, 1). Both edges of the gap belong to the majority spin. The least direct gap within one spin lies at the zone-boundary point k = (0, 0.5, 1). Here k is in the reciprocal axes of the conventional cell."]}, "run_times": {"relaxation_and_ground_state": ["The learned potential PET-OMat, first guess at the structure, which DFT may not use (8 atoms): 7 s on 4 vCPUs (Intel Xeon).", "r²SCAN+U single point, 7 runs: from 5 s (8 atoms, 100 k-points, light settings) to 16 s (8 atoms, 8×8×8 k-mesh, spin-polarised) on 4 vCPUs, summing to 60 s.", "r²SCAN+U single point, 3 runs (16 atoms, spin-polarised): from 6 s (64 k-points, light settings) to 21 s (256 k-points) on 16 vCPUs (AMD EPYC), summing to 34 s.", "r²SCAN+U relaxation (8 atoms, 98 k-points, spin-polarised, 7 steps): 13 s on 4 vCPUs (AMD EPYC).", "r²SCAN+U single point with band energies, 3 runs (8 atoms, 8×8×8 k-mesh, spin-polarised): from 7 s (bands at 146 k-points) to 8 s (bands at 33 k-points) on 16 vCPUs, summing to 22 s.", "Together these used 20 vCPU-minutes."]}}